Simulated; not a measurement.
{"formula": "BiAuCl6", "space_group": "P-1", "property": "surface energy and band edges", "of": {"face": "(1 -1 1)", "termination": "Cl, with half a plane of Au at 0.20 Å and 3 Cl at 1.09 Å beneath it as cut"}, "method": {"name": "r²SCAN+rVV10 on a slab, with HSE06 for the band edges that are marked so", "program": "dft", "known_error": "In our tests on ten faces, ionisation energies were on average 0.4 eV off in HSE06 and 0.8 in r²SCAN, and up to 1.1 and 1.7 too low (MgO), and seven faces' affinities 0.3 and 0.4 eV off on average, and up to 0.9 and 1.2; the surface energy is untested."}, "notes": ["The band edges are the crystal's own, and leave out the face's states in the gap.", "The cut isn't flat, but goes round some atoms.", "The cut breaks 1.4 Au–Cl (2.30 Å) and 1.4 Bi–Cl (2.84 Å) bonds per nm², for the two new faces together.", "The slab is bare and stoichiometric. A learned potential (PET-OMat) chose its cut and starting positions, from which r²SCAN+rVV10 relaxed it, with its middle held. A reconstruction may have been missed.", "The remaining notes are on the crystal's structure and ground state.", "In our tests on compounds of Rh, Ir, Pd, Pt or Au with oxygen or a halogen, the gap in r²SCAN+rVV10 was typically 30 to 50% narrower than HSE06's, which may itself be too wide."], "caution": "Some of these results are doubtful; see the notes after them.", "structure": {"cell": {"a": 6.869, "b": 10.105, "c": 13.688, "alpha": 105.51, "beta": 94.56, "gamma": 109.81}, "sites": [["Bi", "2i", 0.0259, 0.6866, 0.1297], ["Bi", "2i", 0.4069, 0.0737, 0.3791], ["Au", "1a", 0, 0, 0], ["Au", "1h", 0.5, 0.5, 0.5], ["Au", "2i", 0.2987, 0.6358, 0.7672], ["Cl", "2i", 0.0114, 0.942, 0.2754], ["Cl", "2i", 0.0472, 0.4661, 0.2176], ["Cl", "2i", 0.2249, 0.2857, 0.4896], ["Cl", "2i", 0.2427, 0.9522, 0.5146], ["Cl", "2i", 0.246, 0.9024, 0.0342], ["Cl", "2i", 0.2575, 0.1995, 0.9767], ["Cl", "2i", 0.2503, 0.8445, 0.7537], ["Cl", "2i", 0.2688, 0.5657, 0.0206], ["Cl", "2i", 0.2714, 0.6209, 0.4983], ["Cl", "2i", 0.342, 0.4218, 0.7739], ["Cl", "2i", 0.3564, 0.2619, 0.2473], ["Cl", "2i", 0.4086, 0.8145, 0.261]], "relaxed_in": "r²SCAN+rVV10", "starting_structure": "a measured one from the Crystallography Open Database", "slab": {"atoms": 192, "thickness_A": 17.6, "surface_cell": {"a": 14.68, "b": 20.22, "gamma": 103.3}}}, "values": {"surface_energy_J_per_m2": 0.28, "ionisation_energy_eV": 8.12, "electron_affinity_eV": 6.25, "ionisation_energy_hse06_eV": 8.67, "electron_affinity_hse06_eV": 5.93, "gap_at_face_eV": 0.61, "filled_surface_states_above_valence_top_eV": 1.26, "tensile_surface_stress_averaged_over_directions_N_per_m": 0.0, "outer_atoms_move_out_from_slab_middle_A": {"Cl": {"least": -1.0, "greatest": 1.25}}}, "ground_state": {"method": "r²SCAN+rVV10", "program": "dft", "energy_above_hull_meV_per_atom": 0, "magnetic_order": "none"}, "notes_on_the_results": {"notes": ["Relaxing forms new Cl–Cl bonds of 2.00 Å.", "It moves Cl atoms by up to 1.8 Å, so the values are of a face that has rearranged, and may no longer end as it was cut.", "The values leave out spin–orbit coupling, which takes the crystal's gap from 1.87 to 1.83 eV, and can move both band edges.", "Another cut of this face, which the learned potential puts about as low or lower, wasn't calculated to the end or failed a check."]}, "run_times": {"this_property": ["The learned potential PET-OMat, first guess at the structure, which DFT may not use (32 atoms): 12 s on 4 vCPUs (Intel Xeon).", "The learned potential PET-OMat, screening and relaxations of candidate slabs, 5 runs: from 3.0 min (at most 128 atoms, 1 face) to 8.8 min (at most 128 atoms, 13 faces) on 16 vCPUs, summing to 24 min.", "r²SCAN+rVV10 relaxation in a fixed cell, 7 runs (cell with vacuum): from 2.0 min (64 atoms, 4 k-points, 9 steps) to 9.5 min (192 atoms, 4 k-points, 11 steps) on 16 vCPUs, summing to 32 min.", "r²SCAN+rVV10 single point, 26 runs: from 10 s (32 atoms, 12 k-points) to 8.8 min (96 atoms, 24 k-points, cell with vacuum) on 16 vCPUs, summing to 61 min.", "r²SCAN+rVV10 single point with band energies, 5 runs: from 14 s (32 atoms, 18 k-points, bands at 1 k-point) to 10 min (192 atoms, 4 k-points, bands at 10 k-points, cell with vacuum) on 16 vCPUs (Intel Xeon), summing to 19 min.", "HSE06 single point with band energies (32 atoms, 8 k-points, bands at 3 k-points): 43 s on 32 vCPUs (Intel Xeon).", "HSE06 single point, 3 runs (cell with vacuum): from 5.2 min (96 atoms, 2 k-points) to 23 min (96 atoms, 4 k-points) on 16 vCPUs (Intel Xeon), summing to 41 min.", "Together these used 48 vCPU-hours.", "These runs were for 8 cuts of its faces together."]}}